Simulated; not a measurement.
{"series": "A dangling bond takes a halogen from a molecule (the etchant: C₂F₆; the atom's end groups: none; the atom's bonds to the solid: 3)", "what_changes": "the surface and its site", "about": "These values are gathered from the members' own records, and the series may have further members that aren't given here. A pair of members is compared in the methods that have both. The methods disagree on it if two put it in opposite orders, each by more than any stated margin, and it's otherwise too close to tell if one is within that margin. Signs are counted likewise. A percentage is null where the mean size is within the margin. Agreement between methods doesn't show that they're right.", "quantities": [{"quantity": "the barrier from the lowest earlier minimum on the surface to the saddle, in eV", "methods_and_checks": ["Plane-wave PAW DFT on slabs in VASP 6.6.1, with no zero-point terms. A learned potential proposed the structures, r²SCAN+rVV10 converged them, and any other method is a single point on those. For five abstractions of H from silanes and germane by H or Br atoms in the gas, whose measured activation energies are 0.03 to 0.22 eV, r²SCAN+rVV10 and HSE06-D3(BJ) gave no barrier, and CCSD(T) on r²SCAN+rVV10's paths was 67% too low, so all missed our mark. These checks, and any counts of repeated searches, are from calculations in our DFT code, another code. The quickest 26 of 28 steps that were searched afresh in both codes had the same sort of outcome, though in one a search found only a part of the path. Their r²SCAN+rVV10 barriers and other energies differed by a mean 0.018 eV (under 2%), and by at most 0.05 eV but for two reaction energies (0.13 and 0.28 eV), whose searches probably found different products. The other 2 weren't compared. RPBE has no dispersion term, so can put a state that dispersion binds, as it does a large adsorbed molecule, far too high. The methods' agreement is therefore also counted without it. A value “on a cluster” is a hybrid's on the slab, corrected to the named method on a cluster that is cut from it, and so isn't independent of that hybrid's."], "members": [{"member": "4H-SiC(0001), with one H on each top Si atom; site 1; (*C)₃Si", "note": "Its own record lists a doubt.", "r²SCAN+rVV10": 0.93, "HSE06-D3(BJ)": 1.14, "rev-vdW-DF2": 0.72, "RPBE": 0.93, "ωB97M-V on a cluster": 1.17}, {"member": "Ge(100)-(2×1), with one H on each dimer atom; site 1; (*Ge)₂(*GeH)Ge", "note": "Its own record lists a doubt.", "r²SCAN+rVV10": 1.32, "HSE06-D3(BJ)": 1.54, "rev-vdW-DF2": 1.11, "RPBE": 1.06, "ωB97M-V on a cluster": 1.75}, {"member": "Ge(110), with one H on each top Ge atom; site 1; (*Ge)(*GeH)₂Ge", "note": "Its own record lists a doubt.", "r²SCAN+rVV10": 1.26, "HSE06-D3(BJ)": 1.53, "rev-vdW-DF2": 1.06, "RPBE": 1.19, "ωB97M-V on a cluster": 1.73}, {"member": "Ge(111), with one H on each top Ge atom; site 1; (*Ge)₃Ge", "note": "Its own record lists a doubt.", "r²SCAN+rVV10": 1.19, "HSE06-D3(BJ)": 1.46, "rev-vdW-DF2": 0.99, "RPBE": 1.19, "ωB97M-V on a cluster": 1.65}, {"member": "Si(100)-(2×1), with one H on each dimer atom; site 1; (*Si)₂(*SiH)Si", "note": "Its own record lists a doubt.", "r²SCAN+rVV10": 1.15, "HSE06-D3(BJ)": 1.39, "rev-vdW-DF2": 0.92, "RPBE": 0.91, "ωB97M-V on a cluster": 1.48}, {"member": "Si(110), with one H on each top Si atom; site 1; (*Si)(*SiH)₂Si", "note": "Its own record lists a doubt.", "r²SCAN+rVV10": 1.07, "HSE06-D3(BJ)": 1.36, "rev-vdW-DF2": 0.87, "RPBE": 1.07, "ωB97M-V on a cluster": 1.45}, {"member": "Si(111), with one H on each top Si atom; site 1; (*Si)₃Si", "note": "Its own record lists a doubt.", "r²SCAN+rVV10": 1.05, "HSE06-D3(BJ)": 1.34, "rev-vdW-DF2": 0.85, "RPBE": 1.02, "ωB97M-V on a cluster": 1.43}, {"member": "Si₀.₅Ge₀.₅(100)-(2×1), with one H on each dimer atom; site 1; (*Ge)₂(*SiH)Ge", "note": "Its own record lists a doubt.", "r²SCAN+rVV10": 1.3, "HSE06-D3(BJ)": 1.54, "rev-vdW-DF2": 1.09, "RPBE": 1.12, "ωB97M-V on a cluster": 1.74}], "agreement": {"margin": 0.03, "all methods but RPBE and ωB97M-V on a cluster": {"on_each_member's_sign": {"agree": 8, "disagree": 0}, "on_each_pair's_order": {"agree": 23, "disagree": 0, "too_close_to_tell": 5}}, "all methods": {"on_each_member's_sign": {"agree": 8, "disagree": 0}, "on_each_pair's_order": {"agree": 17, "disagree": 6, "too_close_to_tell": 5}}, "HSE06-D3(BJ) against r²SCAN+rVV10": {"on_each_member's_sign": {"agree": 8, "disagree": 0}, "on_each_pair's_order": {"agree": 23, "disagree": 0, "too_close_to_tell": 5}, "mean_difference": 0.254, "mean_absolute_difference_as_percent_of_the_mean_size": 21.9, "mean_absolute_difference_in_changes_between_members_as_percent_of_their_mean_size": 22.4}, "rev-vdW-DF2 against r²SCAN+rVV10": {"on_each_member's_sign": {"agree": 8, "disagree": 0}, "on_each_pair's_order": {"agree": 25, "disagree": 0, "too_close_to_tell": 3}, "mean_difference": -0.207, "mean_absolute_difference_as_percent_of_the_mean_size": 17.9, "mean_absolute_difference_in_changes_between_members_as_percent_of_their_mean_size": 6.5}, "RPBE against r²SCAN+rVV10": {"on_each_member's_sign": {"agree": 8, "disagree": 0}, "on_each_pair's_order": {"agree": 17, "disagree": 6, "too_close_to_tell": 5}, "mean_difference": -0.0975, "mean_absolute_difference_as_percent_of_the_mean_size": 8.4, "mean_absolute_difference_in_changes_between_members_as_percent_of_their_mean_size": 78.4}, "ωB97M-V on a cluster against r²SCAN+rVV10": {"on_each_member's_sign": {"agree": 8, "disagree": 0}, "on_each_pair's_order": {"agree": 23, "disagree": 0, "too_close_to_tell": 5}, "mean_difference": 0.391, "mean_absolute_difference_as_percent_of_the_mean_size": 33.8, "mean_absolute_difference_in_changes_between_members_as_percent_of_their_mean_size": 54.2}}}, {"quantity": "the largest rise on the whole way from the reactants to the products, any desorption included, in eV", "methods_and_checks": ["Plane-wave PAW DFT on slabs in VASP 6.6.1, with no zero-point terms. A learned potential proposed the structures, r²SCAN+rVV10 converged them, and any other method is a single point on those. For five abstractions of H from silanes and germane by H or Br atoms in the gas, whose measured activation energies are 0.03 to 0.22 eV, r²SCAN+rVV10 and HSE06-D3(BJ) gave no barrier, and CCSD(T) on r²SCAN+rVV10's paths was 67% too low, so all missed our mark. These checks, and any counts of repeated searches, are from calculations in our DFT code, another code. The quickest 26 of 28 steps that were searched afresh in both codes had the same sort of outcome, though in one a search found only a part of the path. Their r²SCAN+rVV10 barriers and other energies differed by a mean 0.018 eV (under 2%), and by at most 0.05 eV but for two reaction energies (0.13 and 0.28 eV), whose searches probably found different products. The other 2 weren't compared. RPBE has no dispersion term, so can put a state that dispersion binds, as it does a large adsorbed molecule, far too high. The methods' agreement is therefore also counted without it. A value “on a cluster” is a hybrid's on the slab, corrected to the named method on a cluster that is cut from it, and so isn't independent of that hybrid's."], "members": [{"member": "4H-SiC(0001), with one H on each top Si atom; site 1; (*C)₃Si", "note": "Its own record lists a doubt.", "r²SCAN+rVV10": 0.93, "HSE06-D3(BJ)": 1.14, "rev-vdW-DF2": 0.72, "RPBE": 1.0, "ωB97M-V on a cluster": 1.17}, {"member": "Ge(100)-(2×1), with one H on each dimer atom; site 1; (*Ge)₂(*GeH)Ge", "note": "Its own record lists a doubt.", "r²SCAN+rVV10": 1.32, "HSE06-D3(BJ)": 1.54, "rev-vdW-DF2": 1.11, "RPBE": 1.24, "ωB97M-V on a cluster": 1.75}, {"member": "Ge(110), with one H on each top Ge atom; site 1; (*Ge)(*GeH)₂Ge", "note": "Its own record lists a doubt.", "r²SCAN+rVV10": 1.26, "HSE06-D3(BJ)": 1.53, "rev-vdW-DF2": 1.06, "RPBE": 1.29, "ωB97M-V on a cluster": 1.73}, {"member": "Ge(111), with one H on each top Ge atom; site 1; (*Ge)₃Ge", "note": "Its own record lists a doubt.", "r²SCAN+rVV10": 1.19, "HSE06-D3(BJ)": 1.46, "rev-vdW-DF2": 0.99, "RPBE": 1.19, "ωB97M-V on a cluster": 1.65}, {"member": "Si(100)-(2×1), with one H on each dimer atom; site 1; (*Si)₂(*SiH)Si", "note": "Its own record lists a doubt.", "r²SCAN+rVV10": 1.15, "HSE06-D3(BJ)": 1.39, "rev-vdW-DF2": 0.92, "RPBE": 1.08, "ωB97M-V on a cluster": 1.48}, {"member": "Si(110), with one H on each top Si atom; site 1; (*Si)(*SiH)₂Si", "note": "Its own record lists a doubt.", "r²SCAN+rVV10": 1.07, "HSE06-D3(BJ)": 1.36, "rev-vdW-DF2": 0.87, "RPBE": 1.12, "ωB97M-V on a cluster": 1.45}, {"member": "Si(111), with one H on each top Si atom; site 1; (*Si)₃Si", "note": "Its own record lists a doubt.", "r²SCAN+rVV10": 1.05, "HSE06-D3(BJ)": 1.34, "rev-vdW-DF2": 0.85, "RPBE": 1.06, "ωB97M-V on a cluster": 1.43}, {"member": "Si₀.₅Ge₀.₅(100)-(2×1), with one H on each dimer atom; site 1; (*Ge)₂(*SiH)Ge", "note": "Its own record lists a doubt.", "r²SCAN+rVV10": 1.3, "HSE06-D3(BJ)": 1.54, "rev-vdW-DF2": 1.09, "RPBE": 1.25, "ωB97M-V on a cluster": 1.74}], "agreement": {"margin": 0.03, "all methods but RPBE and ωB97M-V on a cluster": {"on_each_member's_sign": {"agree": 8, "disagree": 0}, "on_each_pair's_order": {"agree": 23, "disagree": 0, "too_close_to_tell": 5}}, "all methods": {"on_each_member's_sign": {"agree": 8, "disagree": 0}, "on_each_pair's_order": {"agree": 22, "disagree": 3, "too_close_to_tell": 3}}, "HSE06-D3(BJ) against r²SCAN+rVV10": {"on_each_member's_sign": {"agree": 8, "disagree": 0}, "on_each_pair's_order": {"agree": 23, "disagree": 0, "too_close_to_tell": 5}, "mean_difference": 0.254, "mean_absolute_difference_as_percent_of_the_mean_size": 21.9, "mean_absolute_difference_in_changes_between_members_as_percent_of_their_mean_size": 22.4}, "rev-vdW-DF2 against r²SCAN+rVV10": {"on_each_member's_sign": {"agree": 8, "disagree": 0}, "on_each_pair's_order": {"agree": 25, "disagree": 0, "too_close_to_tell": 3}, "mean_difference": -0.207, "mean_absolute_difference_as_percent_of_the_mean_size": 17.9, "mean_absolute_difference_in_changes_between_members_as_percent_of_their_mean_size": 6.5}, "RPBE against r²SCAN+rVV10": {"on_each_member's_sign": {"agree": 8, "disagree": 0}, "on_each_pair's_order": {"agree": 22, "disagree": 3, "too_close_to_tell": 3}, "mean_difference": -0.005, "mean_absolute_difference_as_percent_of_the_mean_size": 3.9, "mean_absolute_difference_in_changes_between_members_as_percent_of_their_mean_size": 41.4}, "ωB97M-V on a cluster against r²SCAN+rVV10": {"on_each_member's_sign": {"agree": 8, "disagree": 0}, "on_each_pair's_order": {"agree": 23, "disagree": 0, "too_close_to_tell": 5}, "mean_difference": 0.391, "mean_absolute_difference_as_percent_of_the_mean_size": 33.8, "mean_absolute_difference_in_changes_between_members_as_percent_of_their_mean_size": 54.2}}}, {"quantity": "the saddle's energy from the gas, in eV", "methods_and_checks": ["Plane-wave PAW DFT on slabs in VASP 6.6.1, with no zero-point terms. A learned potential proposed the structures, r²SCAN+rVV10 converged them, and any other method is a single point on those. For five abstractions of H from silanes and germane by H or Br atoms in the gas, whose measured activation energies are 0.03 to 0.22 eV, r²SCAN+rVV10 and HSE06-D3(BJ) gave no barrier, and CCSD(T) on r²SCAN+rVV10's paths was 67% too low, so all missed our mark. These checks, and any counts of repeated searches, are from calculations in our DFT code, another code. The quickest 26 of 28 steps that were searched afresh in both codes had the same sort of outcome, though in one a search found only a part of the path. Their r²SCAN+rVV10 barriers and other energies differed by a mean 0.018 eV (under 2%), and by at most 0.05 eV but for two reaction energies (0.13 and 0.28 eV), whose searches probably found different products. The other 2 weren't compared. RPBE has no dispersion term, so can put a state that dispersion binds, as it does a large adsorbed molecule, far too high. The methods' agreement is therefore also counted without it. A value “on a cluster” is a hybrid's on the slab, corrected to the named method on a cluster that is cut from it, and so isn't independent of that hybrid's."], "members": [{"member": "4H-SiC(0001), with one H on each top Si atom; site 1; (*C)₃Si", "note": "Its own record lists a doubt.", "r²SCAN+rVV10": 0.71, "HSE06-D3(BJ)": 0.94, "rev-vdW-DF2": 0.53, "RPBE": 1.0, "ωB97M-V on a cluster": 1.0}, {"member": "Ge(100)-(2×1), with one H on each dimer atom; site 1; (*Ge)₂(*GeH)Ge", "note": "Its own record lists a doubt.", "r²SCAN+rVV10": 1.07, "HSE06-D3(BJ)": 1.34, "rev-vdW-DF2": 0.89, "RPBE": 1.24, "ωB97M-V on a cluster": 1.54}, {"member": "Ge(110), with one H on each top Ge atom; site 1; (*Ge)(*GeH)₂Ge", "note": "Its own record lists a doubt.", "r²SCAN+rVV10": 1.06, "HSE06-D3(BJ)": 1.36, "rev-vdW-DF2": 0.89, "RPBE": 1.29, "ωB97M-V on a cluster": 1.56}, {"member": "Ge(111), with one H on each top Ge atom; site 1; (*Ge)₃Ge", "note": "Its own record lists a doubt.", "r²SCAN+rVV10": 1.06, "HSE06-D3(BJ)": 1.34, "rev-vdW-DF2": 0.87, "RPBE": 1.18, "ωB97M-V on a cluster": 1.53}, {"member": "Si(100)-(2×1), with one H on each dimer atom; site 1; (*Si)₂(*SiH)Si", "note": "Its own record lists a doubt.", "r²SCAN+rVV10": 0.89, "HSE06-D3(BJ)": 1.18, "rev-vdW-DF2": 0.69, "RPBE": 1.08, "ωB97M-V on a cluster": 1.28}, {"member": "Si(110), with one H on each top Si atom; site 1; (*Si)(*SiH)₂Si", "note": "Its own record lists a doubt.", "r²SCAN+rVV10": 0.89, "HSE06-D3(BJ)": 1.21, "rev-vdW-DF2": 0.7, "RPBE": 1.12, "ωB97M-V on a cluster": 1.3}, {"member": "Si(111), with one H on each top Si atom; site 1; (*Si)₃Si", "note": "Its own record lists a doubt.", "r²SCAN+rVV10": 0.88, "HSE06-D3(BJ)": 1.18, "rev-vdW-DF2": 0.68, "RPBE": 1.06, "ωB97M-V on a cluster": 1.28}, {"member": "Si₀.₅Ge₀.₅(100)-(2×1), with one H on each dimer atom; site 1; (*Ge)₂(*SiH)Ge", "note": "Its own record lists a doubt.", "r²SCAN+rVV10": 1.06, "HSE06-D3(BJ)": 1.34, "rev-vdW-DF2": 0.87, "RPBE": 1.25, "ωB97M-V on a cluster": 1.54}], "agreement": {"margin": 0.03, "all methods but RPBE and ωB97M-V on a cluster": {"on_each_member's_sign": {"agree": 8, "disagree": 0}, "on_each_pair's_order": {"agree": 19, "disagree": 0, "too_close_to_tell": 9}}, "all methods": {"on_each_member's_sign": {"agree": 8, "disagree": 0}, "on_each_pair's_order": {"agree": 19, "disagree": 0, "too_close_to_tell": 9}}, "HSE06-D3(BJ) against r²SCAN+rVV10": {"on_each_member's_sign": {"agree": 8, "disagree": 0}, "on_each_pair's_order": {"agree": 19, "disagree": 0, "too_close_to_tell": 9}, "mean_difference": 0.284, "mean_absolute_difference_as_percent_of_the_mean_size": 29.8, "mean_absolute_difference_in_changes_between_members_as_percent_of_their_mean_size": 20.7}, "rev-vdW-DF2 against r²SCAN+rVV10": {"on_each_member's_sign": {"agree": 8, "disagree": 0}, "on_each_pair's_order": {"agree": 19, "disagree": 0, "too_close_to_tell": 9}, "mean_difference": -0.188, "mean_absolute_difference_as_percent_of_the_mean_size": 19.7, "mean_absolute_difference_in_changes_between_members_as_percent_of_their_mean_size": 8.3}, "RPBE against r²SCAN+rVV10": {"on_each_member's_sign": {"agree": 8, "disagree": 0}, "on_each_pair's_order": {"agree": 19, "disagree": 0, "too_close_to_tell": 9}, "mean_difference": 0.2, "mean_absolute_difference_as_percent_of_the_mean_size": 21.0, "mean_absolute_difference_in_changes_between_members_as_percent_of_their_mean_size": 40.0}, "ωB97M-V on a cluster against r²SCAN+rVV10": {"on_each_member's_sign": {"agree": 8, "disagree": 0}, "on_each_pair's_order": {"agree": 19, "disagree": 0, "too_close_to_tell": 9}, "mean_difference": 0.426, "mean_absolute_difference_as_percent_of_the_mean_size": 44.8, "mean_absolute_difference_in_changes_between_members_as_percent_of_their_mean_size": 53.4}}}, {"quantity": "the adsorption energy, in eV", "methods_and_checks": ["Plane-wave PAW DFT on slabs in VASP 6.6.1, with no zero-point terms. A learned potential proposed the structures, r²SCAN+rVV10 converged them, and any other method is a single point on those. For five abstractions of H from silanes and germane by H or Br atoms in the gas, whose measured activation energies are 0.03 to 0.22 eV, r²SCAN+rVV10 and HSE06-D3(BJ) gave no barrier, and CCSD(T) on r²SCAN+rVV10's paths was 67% too low, so all missed our mark. These checks, and any counts of repeated searches, are from calculations in our DFT code, another code. The quickest 26 of 28 steps that were searched afresh in both codes had the same sort of outcome, though in one a search found only a part of the path. Their r²SCAN+rVV10 barriers and other energies differed by a mean 0.018 eV (under 2%), and by at most 0.05 eV but for two reaction energies (0.13 and 0.28 eV), whose searches probably found different products. The other 2 weren't compared. RPBE has no dispersion term, so can put a state that dispersion binds, as it does a large adsorbed molecule, far too high. The methods' agreement is therefore also counted without it. A value “on a cluster” is a hybrid's on the slab, corrected to the named method on a cluster that is cut from it, and so isn't independent of that hybrid's."], "members": [{"member": "4H-SiC(0001), with one H on each top Si atom; site 1; (*C)₃Si", "note": "Its own record lists a doubt.", "r²SCAN+rVV10": -0.22, "HSE06-D3(BJ)": -0.19, "rev-vdW-DF2": -0.19, "RPBE": 0.07, "ωB97M-V on a cluster": -0.17}, {"member": "Ge(100)-(2×1), with one H on each dimer atom; site 1; (*Ge)₂(*GeH)Ge", "note": "Its own record lists a doubt.", "r²SCAN+rVV10": -0.26, "HSE06-D3(BJ)": -0.21, "rev-vdW-DF2": -0.22, "RPBE": 0.18, "ωB97M-V on a cluster": -0.21}, {"member": "Ge(110), with one H on each top Ge atom; site 1; (*Ge)(*GeH)₂Ge", "note": "Its own record lists a doubt.", "r²SCAN+rVV10": -0.2, "HSE06-D3(BJ)": -0.17, "rev-vdW-DF2": -0.18, "RPBE": 0.1, "ωB97M-V on a cluster": -0.17}, {"member": "Ge(111), with one H on each top Ge atom; site 1; (*Ge)₃Ge", "note": "Its own record lists a doubt.", "r²SCAN+rVV10": -0.12, "HSE06-D3(BJ)": -0.12, "rev-vdW-DF2": -0.12, "RPBE": -0.01, "ωB97M-V on a cluster": -0.11}, {"member": "Si(100)-(2×1), with one H on each dimer atom; site 1; (*Si)₂(*SiH)Si", "note": "Its own record lists a doubt.", "r²SCAN+rVV10": -0.26, "HSE06-D3(BJ)": -0.2, "rev-vdW-DF2": -0.23, "RPBE": 0.18, "ωB97M-V on a cluster": -0.2}, {"member": "Si(110), with one H on each top Si atom; site 1; (*Si)(*SiH)₂Si", "note": "Its own record lists a doubt.", "r²SCAN+rVV10": -0.18, "HSE06-D3(BJ)": -0.16, "rev-vdW-DF2": -0.17, "RPBE": 0.05, "ωB97M-V on a cluster": -0.15}, {"member": "Si(111), with one H on each top Si atom; site 1; (*Si)₃Si", "note": "Its own record lists a doubt.", "r²SCAN+rVV10": -0.17, "HSE06-D3(BJ)": -0.16, "rev-vdW-DF2": -0.17, "RPBE": 0.04, "ωB97M-V on a cluster": -0.15}, {"member": "Si₀.₅Ge₀.₅(100)-(2×1), with one H on each dimer atom; site 1; (*Ge)₂(*SiH)Ge", "note": "Its own record lists a doubt.", "r²SCAN+rVV10": -0.24, "HSE06-D3(BJ)": -0.2, "rev-vdW-DF2": -0.22, "RPBE": 0.13, "ωB97M-V on a cluster": -0.2}], "agreement": {"margin": 0.03, "all methods but RPBE and ωB97M-V on a cluster": {"on_each_member's_sign": {"agree": 8, "disagree": 0}, "on_each_pair's_order": {"agree": 14, "disagree": 0, "too_close_to_tell": 14}}, "all methods": {"on_each_member's_sign": {"agree": 0, "disagree": 7, "too_close_to_tell": 1}, "on_each_pair's_order": {"agree": 0, "disagree": 17, "too_close_to_tell": 11}}, "HSE06-D3(BJ) against r²SCAN+rVV10": {"on_each_member's_sign": {"agree": 8, "disagree": 0}, "on_each_pair's_order": {"agree": 14, "disagree": 0, "too_close_to_tell": 14}, "mean_difference": 0.03, "mean_absolute_difference_as_percent_of_the_mean_size": 14.5, "mean_absolute_difference_in_changes_between_members_as_percent_of_their_mean_size": 41.7}, "rev-vdW-DF2 against r²SCAN+rVV10": {"on_each_member's_sign": {"agree": 8, "disagree": 0}, "on_each_pair's_order": {"agree": 17, "disagree": 0, "too_close_to_tell": 11}, "mean_difference": 0.0187, "mean_absolute_difference_as_percent_of_the_mean_size": 9.1, "mean_absolute_difference_in_changes_between_members_as_percent_of_their_mean_size": 30.1}, "RPBE against r²SCAN+rVV10": {"on_each_member's_sign": {"agree": 0, "disagree": 7, "too_close_to_tell": 1}, "on_each_pair's_order": {"agree": 0, "disagree": 17, "too_close_to_tell": 11}, "mean_difference": 0.299, "mean_absolute_difference_as_percent_of_the_mean_size": 144.8, "mean_absolute_difference_in_changes_between_members_as_percent_of_their_mean_size": 238.7}, "ωB97M-V on a cluster against r²SCAN+rVV10": {"on_each_member's_sign": {"agree": 8, "disagree": 0}, "on_each_pair's_order": {"agree": 15, "disagree": 0, "too_close_to_tell": 13}, "mean_difference": 0.0362, "mean_absolute_difference_as_percent_of_the_mean_size": 17.6, "mean_absolute_difference_in_changes_between_members_as_percent_of_their_mean_size": 35.0}}}, {"quantity": "the reaction energy, in eV", "methods_and_checks": ["Plane-wave PAW DFT on slabs in VASP 6.6.1, with no zero-point terms. A learned potential proposed the structures, r²SCAN+rVV10 converged them, and any other method is a single point on those. For five abstractions of H from silanes and germane by H or Br atoms in the gas, whose measured activation energies are 0.03 to 0.22 eV, r²SCAN+rVV10 and HSE06-D3(BJ) gave no barrier, and CCSD(T) on r²SCAN+rVV10's paths was 67% too low, so all missed our mark. These checks, and any counts of repeated searches, are from calculations in our DFT code, another code. The quickest 26 of 28 steps that were searched afresh in both codes had the same sort of outcome, though in one a search found only a part of the path. Their r²SCAN+rVV10 barriers and other energies differed by a mean 0.018 eV (under 2%), and by at most 0.05 eV but for two reaction energies (0.13 and 0.28 eV), whose searches probably found different products. The other 2 weren't compared. RPBE has no dispersion term, so can put a state that dispersion binds, as it does a large adsorbed molecule, far too high. The methods' agreement is therefore also counted without it. A value “on a cluster” is a hybrid's on the slab, corrected to the named method on a cluster that is cut from it, and so isn't independent of that hybrid's."], "members": [{"member": "4H-SiC(0001), with one H on each top Si atom; site 1; (*C)₃Si", "note": "Its own record lists a doubt.", "r²SCAN+rVV10": -1.32, "HSE06-D3(BJ)": -1.26, "rev-vdW-DF2": -1.17, "RPBE": -1.15, "ωB97M-V on a cluster": -1.39}, {"member": "Ge(100)-(2×1), with one H on each dimer atom; site 1; (*Ge)₂(*GeH)Ge", "note": "Its own record lists a doubt.", "r²SCAN+rVV10": 0.48, "HSE06-D3(BJ)": 0.56, "rev-vdW-DF2": 0.55, "RPBE": 0.43, "ωB97M-V on a cluster": 0.61}, {"member": "Ge(110), with one H on each top Ge atom; site 1; (*Ge)(*GeH)₂Ge", "note": "Its own record lists a doubt.", "r²SCAN+rVV10": 0.45, "HSE06-D3(BJ)": 0.52, "rev-vdW-DF2": 0.52, "RPBE": 0.44, "ωB97M-V on a cluster": 0.57}, {"member": "Ge(111), with one H on each top Ge atom; site 1; (*Ge)₃Ge", "note": "Its own record lists a doubt.", "r²SCAN+rVV10": 0.45, "HSE06-D3(BJ)": 0.52, "rev-vdW-DF2": 0.52, "RPBE": 0.41, "ωB97M-V on a cluster": 0.57}, {"member": "Si(100)-(2×1), with one H on each dimer atom; site 1; (*Si)₂(*SiH)Si", "note": "Its own record lists a doubt.", "r²SCAN+rVV10": -0.49, "HSE06-D3(BJ)": -0.37, "rev-vdW-DF2": -0.43, "RPBE": -0.51, "ωB97M-V on a cluster": -0.43}, {"member": "Si(110), with one H on each top Si atom; site 1; (*Si)(*SiH)₂Si", "note": "Its own record lists a doubt.", "r²SCAN+rVV10": -0.48, "HSE06-D3(BJ)": -0.35, "rev-vdW-DF2": -0.42, "RPBE": -0.47, "ωB97M-V on a cluster": -0.42}, {"member": "Si(111), with one H on each top Si atom; site 1; (*Si)₃Si", "note": "Its own record lists a doubt.", "r²SCAN+rVV10": -0.48, "HSE06-D3(BJ)": -0.36, "rev-vdW-DF2": -0.43, "RPBE": -0.5, "ωB97M-V on a cluster": -0.42}, {"member": "Si₀.₅Ge₀.₅(100)-(2×1), with one H on each dimer atom; site 1; (*Ge)₂(*SiH)Ge", "note": "Its own record lists a doubt.", "r²SCAN+rVV10": 0.47, "HSE06-D3(BJ)": 0.56, "rev-vdW-DF2": 0.52, "RPBE": 0.4, "ωB97M-V on a cluster": 0.6}], "agreement": {"margin": 0.03, "all methods but RPBE and ωB97M-V on a cluster": {"on_each_member's_sign": {"agree": 8, "disagree": 0}, "on_each_pair's_order": {"agree": 19, "disagree": 0, "too_close_to_tell": 9}}, "all methods": {"on_each_member's_sign": {"agree": 8, "disagree": 0}, "on_each_pair's_order": {"agree": 19, "disagree": 1, "too_close_to_tell": 8}}, "HSE06-D3(BJ) against r²SCAN+rVV10": {"on_each_member's_sign": {"agree": 8, "disagree": 0}, "on_each_pair's_order": {"agree": 19, "disagree": 0, "too_close_to_tell": 9}, "mean_difference": 0.0925, "mean_absolute_difference_as_percent_of_the_mean_size": 16.0, "mean_absolute_difference_in_changes_between_members_as_percent_of_their_mean_size": 4.3}, "rev-vdW-DF2 against r²SCAN+rVV10": {"on_each_member's_sign": {"agree": 8, "disagree": 0}, "on_each_pair's_order": {"agree": 19, "disagree": 0, "too_close_to_tell": 9}, "mean_difference": 0.0725, "mean_absolute_difference_as_percent_of_the_mean_size": 12.6, "mean_absolute_difference_in_changes_between_members_as_percent_of_their_mean_size": 4.0}, "RPBE against r²SCAN+rVV10": {"on_each_member's_sign": {"agree": 8, "disagree": 0}, "on_each_pair's_order": {"agree": 19, "disagree": 0, "too_close_to_tell": 9}, "mean_difference": -0.00375, "mean_absolute_difference_as_percent_of_the_mean_size": 8.4, "mean_absolute_difference_in_changes_between_members_as_percent_of_their_mean_size": 9.8}, "ωB97M-V on a cluster against r²SCAN+rVV10": {"on_each_member's_sign": {"agree": 8, "disagree": 0}, "on_each_pair's_order": {"agree": 19, "disagree": 0, "too_close_to_tell": 9}, "mean_difference": 0.0763, "mean_absolute_difference_as_percent_of_the_mean_size": 16.2, "mean_absolute_difference_in_changes_between_members_as_percent_of_their_mean_size": 9.4}}}]}